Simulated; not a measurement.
{"formula": "Pb2Ti3O8", "space_group": "C2/m", "property": "orbital make-up of the electronic states", "method": {"name": "r²SCAN+rVV10, with Löwdin's projections of the states", "program": "our DFT code", "known_error": "In our tests on 61 crystals, our DFT code and VASP agreed within 0.05 eV on a centre and 1 point on a share nine times in ten, but another choice of orbitals often changes a share by 10 to 60% of itself, and typically moves a centre by 0.1 eV, or by 0.3 for an early metal's d and 0.7 for a metal's p."}, "notes": ["Our DFT code projects the states on free atoms' orbitals, made orthogonal by Löwdin's method, and our own script averages over energy, so counts and shares are approximate.", "A shell's centre is the mean energy of the middle 80% of its filled states, over all its element's atoms, and its marks are the means around their 10% and 90% points. Its count includes its share of the bonds, so a formally empty shell has one too.", "What a shell has below the lowest energy that is counted, as in the 2s bands of N, O and F, is left out, so its count can be short.", "Energies are from the valence-band top, and states are counted down to −12 eV, or −17 for Pb 6s. A shell may have gaps between its marks, so its centre is a mean and needn't be a level. Weight in a distant band can pull a mark far out, and the centre too.", "The shares of the highest filled and the lowest empty state are means over any states that are degenerate with them. Those within 0.3 eV can differ, since a flatter band nearby can outweigh that state.", "The rest of the states lies in shells that aren't named, such as most elements' outer s, or in no orbital, as between the atoms. Most metals' empty p shells aren't projected on, so their neighbours' counts and shares take in part of that weight.", "These states are calculated without spin–orbit coupling, which would split Pb 6p.", "The remaining notes are on the crystal's structure and ground state.", "The gap in r²SCAN+rVV10 is typically 20 to 30% too narrow, by our tests."], "values": {"filled_shells": {"Pb 6s": {"electrons_per_atom": 1.8, "centre_eV": -5.76, "lower_mark_eV": -7.8, "upper_mark_eV": -0.9}, "Pb 6p": {"electrons_per_atom": 0.9, "centre_eV": -3.86, "lower_mark_eV": -5.3, "upper_mark_eV": -1.6}, "Ti 3d": {"electrons_per_atom": 1.9, "centre_eV": -4.07, "lower_mark_eV": -5.4, "upper_mark_eV": -2.1}, "O 2p": {"electrons_per_atom": 4.9, "centre_eV": -3.28, "lower_mark_eV": -5.2, "upper_mark_eV": -1.5}}, "shares_within_0.3_eV_of_the_valence_band_top_percent": {"O 2p": 72, "Pb 6s": 21, "Pb 6p": 2, "Ti 3d": 2, "the rest": 2}, "shares_within_0.3_eV_of_the_conduction_band_bottom_percent": {"Ti 3d": 82, "O 2p": 10, "Pb 6p": 6, "the rest": 2}, "shares_of_the_highest_filled_state_percent": {"O 2p": 74, "Pb 6s": 21, "Pb 6p": 2, "Ti 3d": 1, "the rest": 2}, "shares_of_the_lowest_empty_state_percent": {"Ti 3d": 86, "Pb 6p": 7, "O 2p": 6, "the rest": 1}}, "structure": {"cell": {"a": 12.213, "b": 5.999, "c": 5.133, "beta": 109.71}, "sites": [["Pb", "4i", 0.2932, 0, 0.8368], ["Ti", "2a", 0, 0, 0], ["Ti", "4h", 0, 0.2591, 0.5], ["O", "4i", 0.0874, 0, 0.3974], ["O", "4i", 0.4022, 0, 0.5365], ["O", "8j", 0.0905, 0.2272, 0.8908]], "relaxed_in": "r²SCAN+rVV10", "starting_structure": "a calculated one, made by putting other elements into a structure from the Materials Project or the Crystallography Open Database and relaxing it with the learned potential PET-OMat"}, "ground_state": {"method": "r²SCAN+rVV10", "program": "our DFT code", "energy_above_hull_meV_per_atom": 39, "magnetic_order": "none"}, "run_times": {"this_property": ["Our DFT code, r²SCAN+rVV10 single point with density of states (13 atoms, 5×5×5 k-mesh, 1,452-point k-mesh for the density of states): 25 s on 16 vCPUs (AMD EPYC)."]}}